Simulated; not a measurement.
{"formula": "K3Ta2AsS11", "space_group": "Cc", "property": "the gap and the moments in a hybrid functional", "method": {"name": "a hybrid functional, starting from the crystal as relaxed in r²SCAN", "program": "dft", "settings": {"hybrid": "r2SCAN0"}, "run_in": "r²SCAN0", "as_run": ["The DFT code calculated the crystal as relaxed in r²SCAN, with no atom moved, in r²SCAN0, which has 25% exact exchange at every range, with the rest of exchange and correlation from r²SCAN."], "in_general": "Bands and any moments are made self-consistent in the hybrid from the ground state's magnetic order, with atoms held and without spin–orbit coupling. The less a crystal screens, the more exact exchange it needs. In our tests against 125 nonmagnetic solids' measured gaps, HSE06 was mostly nearer where PBE0 gave under 5 eV, which averaged 0.5 too wide. PBE0 was nearer above. Beyond 6.5 eV both fell short. The DFT code gives the levels and the moments, and our own scripts find the band edges among them."}, "notes": ["The DFT code calculated the crystal as relaxed in r²SCAN, with no atom moved, in r²SCAN0, which has 25% exact exchange at every range, with the rest of exchange and correlation from r²SCAN."], "structure": {"cell": {"a": 14.444, "b": 12.679, "c": 9.607, "beta": 99.81}, "sites": [["K", "4a", 0, 0.0661, 0], ["K", "4a", 0.1236, 0.413, 0.7592], ["K", "4a", 0.2455, 0.0709, 0.6598], ["Ta", "4a", 0.1998, 0.23, 0.2801], ["Ta", "4a", 0.3892, 0.2914, 0.098], ["As", "4a", 0.4626, 0.1496, 0.8344], ["S", "4a", 0.0368, 0.1667, 0.6865], ["S", "4a", 0.0974, 0.3024, 0.0721], ["S", "4a", 0.1176, 0.3488, 0.4263], ["S", "4a", 0.1327, 0.0803, 0.3324], ["S", "4a", 0.2048, 0.2047, 0.0263], ["S", "4a", 0.3028, 0.4562, 0.0386], ["S", "4a", 0.3077, 0.4066, 0.2444], ["S", "4a", 0.3315, 0.2506, 0.4795], ["S", "4a", 0.3668, 0.1666, 0.3103], ["S", "4a", 0.4001, 0.3104, 0.844], ["S", "4a", 0.4066, 0.0993, 0.0324]], "relaxed_in": "r²SCAN", "starting_structure": "a measured one from the Crystallography Open Database"}, "values": {"band_gap_by_r²SCAN0_in_eV": 3.65}, "notes_on_the_results": {"notes": ["Band gap (r²SCAN0): 3.65 eV, indirect, from the zone-boundary point k = (1, 0, 0) to a point near k = (0.86, 0, −0.58). At their nearest, the two edges' k-points lie 0.28 Å⁻¹ apart. The least direct gap is 3.73 eV, at a point near k = (0.2, 0.8, −0.37). r²SCAN's own gap is 2.13 eV, and its least direct gap is 2.21 eV. Here k is in the reciprocal axes of the conventional cell."]}, "run_times": {"this_calculation": ["r²SCAN0 single point with band energies (34 atoms, 12 k-points, bands at 6 k-points): 68 s on 32 vCPUs (AMD EPYC)."]}}